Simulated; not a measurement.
{"formula": "Eu2BN2Br", "space_group": "R-3m", "property": "Bader charges", "method": {"name": "r²SCAN, with Bader's analysis of the density", "program": "our DFT code", "known_error": "In our tests on over 100 crystals, our DFT code's and VASP's mean charges of an element differed by 0.01 e in the median, and by about 0.3 e at most, in perchlorates, where our DFT code's match a calculation with all the electrons."}, "notes": ["A Bader charge is not an oxidation state: in a salt it's usually smaller, and in an alloy it also counts how the atoms share the space.", "Our own script averages the atoms' charges, and gives any maximum of the density on a bond between two like atoms of a non-metal or metalloid to those atoms.", "The remaining notes are on the crystal's structure and ground state.", "r²SCAN can make the volume of a compound of divalent Eu 5% too small.", "r²SCAN puts europium's filled 4f states too high, so the real gap may be much wider than r²SCAN's.", "r²SCAN can choose the wrong magnetic order, or give one to a crystal that really has none."], "caution": "The crystal's structure or ground state is in some doubt; see the notes after the results.", "values": {"mean_charges_e": {"Eu": 1.53, "B": 2.11, "N": -2.17, "Br": -0.83}, "mean_basin_volumes_Å3": {"Eu": 20.6, "B": 4.1, "N": 22.1, "Br": 35.0}}, "structure": {"cell": {"a": 4.025, "c": 26.604}, "sites": [["Eu", "6c", 0, 0, 0.2513], ["B", "3a", 0, 0, 0], ["N", "6c", 0, 0, 0.0505], ["Br", "3b", 0, 0, 0.5]], "relaxed_in": "r²SCAN", "starting_structure": "a calculated one from the Materials Project"}, "ground_state": {"method": "r²SCAN", "program": "our DFT code", "energy_above_hull_meV_per_atom": 0, "magnetic_order": "ferromagnetic", "kind_of_order_is_decided_in_this_method": false}, "notes_on_the_results": {"notes": ["The remaining notes are on the crystal's structure and ground state.", "The magnetic order is undecided, since the lowest states are too close to rank with confidence.", "The gap depends on the order: in r²SCAN and on the same k-points, another state, with opposed spins and no net moment, has a gap that is 0.10 eV wider."]}, "run_times": {"this_property": ["Our DFT code, r²SCAN single point with Bader charges (6 atoms, 392 k-points, spin-polarised): 34 s on 4 vCPUs (AMD EPYC)."]}}